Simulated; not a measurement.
{"formula": "CsSr(N3)3", "space_group": "C2/c", "property": "dielectric response", "method": {"name": "r²SCAN perturbation theory, at 0 K", "program": "dft", "known_error": "In our tests against measurements, in r²SCAN, electronic permittivities of main-group and closed-shell compounds were typically 4% too high (65 crystals), and static ones under 20 were 4% off (85, mostly measured at room temperature)."}, "notes": ["The indices and the reflectance, at normal incidence, hold well below the gap and above the vibrations, and the polarisability is by Clausius and Mossotti's relation. A single permittivity is a mean over directions, and the single index and the reflectance follow from the mean electronic permittivity. The principal indices are listed lowest first, and the birefringence is their spread.", "Tensors have x along a and y in the plane of a and b, and a Born tensor is that of the atom at its site's listed position, with a row for each direction of the field. An element's sites are numbered in the structure's order.", "The listed frequencies are harmonic, at Γ and transverse, with each degenerate set given once. Stability away from Γ wasn't calculated.", "The remaining notes are on the crystal's structure and ground state.", "r²SCAN makes azides too stable beside N₂. So an azide can seem stable though the real one would release energy by giving off N₂.", "The gap in r²SCAN is typically 20 to 30% too narrow, by our tests."], "structure": {"cell": {"a": 9.162, "b": 10.19, "c": 9.04, "beta": 120.03}, "sites": [["Cs", "4e", 0, 0.2971, 0.25], ["Sr", "4e", 0, 0.7393, 0.25], ["N", "4a", 0, 0, 0], ["N", "8f", 0.0603, 0.1039, 0.5486], ["N", "8f", 0.1742, 0.4149, 0.6516], ["N", "8f", 0.1964, 0.4854, 0.102], ["N", "8f", 0.2181, 0.3842, 0.053]], "relaxed_in": "r²SCAN", "starting_structure": "a measured one from the Crystallography Open Database"}, "values": {"static_permittivity": 7.08, "electronic_permittivity": 2.79, "ionic_permittivity": 4.29, "refractive_index": 1.67, "principal_refractive_indices": [1.537, 1.593, 1.862], "birefringence": 0.325, "reflectance_below_the_gap": 0.063, "electronic_polarisability_Å3_per_formula_unit": 16.3, "static_permittivity_tensor": [[6.8, 0, 0.59], [0, 8.53, 0], [0.59, 0, 5.91]], "electronic_permittivity_tensor": [[2.45, 0, -0.09], [0, 3.47, 0], [-0.09, 0, 2.45]], "born_charges_e": [{"site": "Cs", "mean": 1.34, "tensor": [[1.31, 0, -0.09], [0, 1.4, 0], [0.01, 0, 1.32]]}, {"site": "Sr", "mean": 2.88, "tensor": [[2.52, 0, -0.07], [0, 3.44, 0], [-0.37, 0, 2.67]]}, {"site": "N1", "mean": 1.22, "tensor": [[0.22, -0.84, 0.36], [-1.03, 3.07, -1.2], [0.44, -1.16, 0.37]]}, {"site": "N2", "mean": -1.3, "tensor": [[-0.7, -0.45, -0.09], [-0.47, -2.36, -0.68], [-0.08, -0.64, -0.84]]}, {"site": "N3", "mean": -1.22, "tensor": [[-0.9, -0.7, 0.31], [-0.7, -2.06, 0.55], [0.28, 0.54, -0.7]]}, {"site": "N4", "mean": 1.1, "tensor": [[0.47, -1.18, -0.41], [-1.14, 2.53, 0.99], [-0.35, 0.94, 0.28]]}, {"site": "N5", "mean": -1.29, "tensor": [[-0.9, 0.71, 0.09], [0.62, -2.07, -0.53], [0.11, -0.5, -0.92]]}], "infrared_active_frequencies_cm-1": [46, 56, 81, 83, 109, 111, 112, 121, 129, 148, 154, 164, 171, 181, 183, 199, 199, 240, 267, 643, 643, 645, 647, 654, 654, 668, 670, 1390, 1390, 2135, 2145, 2149, 2169], "permittivity_that_each_adds": [0.71, 0.15, 0.05, 0.04, 0.0, 0.1, 0.54, 0.26, 0.53, 0.61, 0.24, 0.17, 0.0, 0.21, 0.43, 0.07, 0.01, 0.04, 0.0, 0.0, 0.0, 0.0, 0.0, 0.01, 0.0, 0.0, 0.0, 0.0, 0.0, 0.01, 0.02, 0.02, 0.06], "other_optical_frequencies_cm-1": [44, 50, 67, 95, 101, 110, 116, 130, 130, 149, 155, 157, 182, 193, 194, 202, 205, 211, 232, 237, 644, 645, 664, 665, 1387, 1387, 1393, 1393, 2126, 2147], "highest_polar_longitudinal_frequency_cm-1": 2239}, "ground_state": {"method": "r²SCAN", "program": "dft", "energy_above_hull_meV_per_atom": 36, "magnetic_order": "none"}, "notes_on_the_results": {"notes": ["Of the 4.29 that the ions add to the mean permittivity, 0.71 comes from the vibration at 46 cm⁻¹ (kinetic energy 59% Cs, 22% N and 18% Sr), 0.61 from that at 148 cm⁻¹ (79% N and 20% Sr) and 0.54 from that at 112 cm⁻¹ (65% N and 35% Sr). The polar vibrations' mean frequency, weighted by what each adds and taken over inverse squares, is 87 cm⁻¹.", "The lowest optical vibration's kinetic energy is 94% Cs, and the highest one's 100% N.", "The structure's symmetry forbids piezoelectricity."]}, "run_times": {"this_property": ["r²SCAN DFPT Γ-point phonons, permittivity and Born charges with their ground state (22 atoms, 32 k-points, further k-points of its own for the field's response): 34 s on 16 vCPUs (AMD EPYC)."]}}